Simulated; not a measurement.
{"formula": "Fe2Ru3Ir7", "space_group": "Fmmm", "property": "Mössbauer parameters", "of": {"nucleus": "193Ir"}, "method": {"name": "r²SCAN", "program": "dft", "known_error": "These runs use the DFT code's usual PAW data, as the ground state did."}, "notes": ["The hyperfine field rests on the calculated magnetic order, leaves out its orbital and dipolar parts, which can be as large, and isn't given as a value. It has hardly been tested at this nucleus, and may be several times off.", "Spin–orbit coupling is left out, which can move the gradients at and beside Ir. In our tests it moved some heavy elements' by next to nothing, and Bi's in Bi₂Se₃ by over half.", "The gradients are those of the magnetic state, whose order, uneven filling of the orbitals or slight distortion can give a site a gradient or an asymmetry that the structure's symmetry forbids.", "Where the asymmetry is near 1, the signs and Vzz's axis say little.", "A range runs over a site's atoms, which the magnetic state makes differ.", "The remaining notes are on the crystal's structure and ground state.", "r²SCAN puts the magnetic metals Cr, Fe and Co too low in energy beside many of their compounds, so one that has been made can seem unstable, most of all where that element is among its competing phases.", "A non-collinear magnetic order, of which none was calculated, may be lower.", "r²SCAN can give a metal moments that are too large, or that the real one lacks, and can choose the wrong order."], "caution": "Some of these results are doubtful; see the notes after them.", "structure": {"cell": {"a": 5.369, "b": 7.614, "c": 16.143}, "sites": [["Fe", "8i", 0, 0, 0.1672], ["Ru", "4a", 0, 0, 0], ["Ru", "8i", 0, 0, 0.3344], ["Ir", "4b", 0, 0, 0.5], ["Ir", "8f", 0.25, 0.25, 0.25], ["Ir", "16j", 0.25, 0.25, 0.0848]], "relaxed_in": "r²SCAN", "starting_structure": "a calculated one from the Alexandria database"}, "values": {"sites": {"Ir1": {"isomer_shift_mm_per_s": 0.6, "quadrupole_splitting_mm_per_s": -0.83, "Vzz_1e21_V_per_m2": -4.68, "asymmetry": 0.96, "Vzz_axis": "along a (towards a neighbouring Ru)", "contact_hyperfine_field_T": null}, "Ir2": {"isomer_shift_mm_per_s": {"from": 0.67, "to": 0.69}, "quadrupole_splitting_mm_per_s": {"from": 0.75, "to": 0.88}, "Vzz_1e21_V_per_m2": {"from": 4.82, "to": 5.69}, "asymmetry": {"from": 0.07, "to": 0.25}, "Vzz_axis": "along b", "contact_hyperfine_field_T": null}, "Ir3": {"isomer_shift_mm_per_s": 0.61, "quadrupole_splitting_mm_per_s": {"from": 0.22, "to": 0.42}, "Vzz_1e21_V_per_m2": {"from": 1.37, "to": 2.69}, "asymmetry": {"from": 0.12, "to": 0.38}, "contact_hyperfine_field_T": null}}, "mean_isomer_shift_mm_per_s": 0.63}, "ground_state": {"method": "r²SCAN", "program": "dft", "energy_above_hull_meV_per_atom": 44, "magnetic_order": "antiferromagnetic"}, "notes_on_the_results": {"notes": ["The parameters are for atoms at rest. Velocities are for the γ ray of 73 keV. The splitting has the sign of eQVzz, for the ground level's tabulated quadrupole moment Q of +751 mb (Stone, IAEA, INDC(NDS)-0833, 2021). A site's number counts its element's sites in the structure's order.", "At Ir1 the calculation gives a contact hyperfine field of zero.", "At Ir2 the calculation gives a contact hyperfine field of size 0.0 to 26.9 T.", "At Ir3, a coarser mesh of k-points changes the quadrupole splitting by 0.02 mm/s.", "At Ir3 the calculation gives a contact hyperfine field of size 0.0 to 19.2 T.", "By Löwdin's projections in the DFT code, Ir1's d orbitals hold 7.83 electrons, and dxy + dx²−y² − (dxz + dyz)/2 − dz² is −0.06, with z along the axis of Vzz; Ir2's d orbitals hold 7.92 electrons, and dxy + dx²−y² − (dxz + dyz)/2 − dz² is −0.06, with z along the axis of Vzz; Ir3's d orbitals hold 7.89 electrons, and dxy + dx²−y² − (dxz + dyz)/2 − dz² is −0.07, with z along the axis of Vzz. These counts move charge from anions to cations, so they compare only between sites with like neighbours, and to about 0.03 electron. A positive imbalance makes Vzz more positive, but uneven p orbitals, which aren't counted, often outweigh it.", "The isomer shift is against Ir metal, from the density at the nucleus by a straight line that is fitted to the measured shifts of 7 sites. So few sites make the known error itself unsure, and five of them are complex ions, which we calculated in salts of our own choice."]}, "run_times": {"this_property": ["r²SCAN single point with electric field gradients (48 atoms, 192 k-points, spin-polarised): 9.6 min on 16 vCPUs (Intel Xeon).", "r²SCAN single point with electric field gradients on a coarser k-mesh as a check (48 atoms, 96 k-points, spin-polarised): 3.6 min on 16 vCPUs (Intel Xeon).", "r²SCAN single point (48 atoms, 240 k-points, spin-polarised): 24 min on 16 vCPUs (Intel Xeon).", "Together these used 9.8 vCPU-hours."]}}